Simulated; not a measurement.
{"formula": "MoSeS", "space_group": "P-6m2", "property": "point defect", "of": {"defect": "Mn on Mo's site", "site": ["Mo", "1d", "1/3", "2/3", 0.5]}, "method": {"name": "HSE06 supercell at one k-point, with the atoms held where r²SCAN+rVV10 left them after a search in PBEsol, and corrected for its size", "program": "VASP 6.6.1, with our DFT code for the band gap and the permittivities, and pydefect 0.10.1 for the correction", "known_error": "Twelve levels of V to Ni in five semiconductors, none an oxide or halide, lay 0.2 eV too near the valence band on average and up to 0.75."}, "notes": ["Charges from +3 to −1 were calculated, in a supercell of 54 atoms whose images lie 9.7 Å apart. There, at one mean-value k-point, away from Γ, VASP relaxed 25 defect structures with PBEsol, and then, with r²SCAN+rVV10, the best at each charge that the defect held. A relaxation stops, often at its first step in the second functional, once it is predicted to gain under 4 meV more in the first or 8 meV in the second, and that gain is counted. One that runs out of steps may have up to 50 meV left. The size correction (after Kumagai and Oba) uses a static permittivity of 6.4 to 15.8 by axis. Of two sites it is on the one that is lowest at a charge of +3, by 1.15 eV in PBEsol. Its other charges were started only there, and on another site its levels may differ.", "VASP then ran HSE06 on four of the defect's structures and on the perfect cell, with the atoms held. Those are the states that were stable in r²SCAN or might become so, with any other spin that lay lowest in PBEsol but that neither of the two could hold, and the hybrid hasn't tested any other charge. The valence-band top is the perfect cell's highest level, moved by r²SCAN's step from its k-point to the true top, and the gap of 1.0 eV is HSE06's by our DFT code.", "Only the nearest neighbours are listed, so longer bonds may be left out."], "caution": "Some of these results are doubtful; see the notes after them.", "structure": {"cell": {"a": 3.237, "c": 12.766}, "sites": [["Mo", "1a", 0, 0, 0], ["Mo", "1d", "1/3", "2/3", 0.5], ["Se", "2g", 0, 0, 0.3683], ["S", "2h", "1/3", "2/3", 0.1204]], "relaxed_in": "r²SCAN+rVV10", "starting_structure": "a calculated one from the Alexandria database"}, "values": {"host_band_gap_eV": 0.99, "stable_charges": null, "transition_levels": null}, "ground_state": {"method": "r²SCAN+rVV10", "program": "our DFT code", "energy_above_hull_meV_per_atom": 13, "magnetic_order": "none"}, "notes_on_the_results": {"notes": ["The defect seems to be neutral at every Fermi level, with no level found in the gap. No positive state was found to be stable in the gap (though the crossing (+1/0) lies only 0.36 eV inside the valence band). No negative state was found to be stable in the gap (though the crossing (0/−1) lies only 0.17 eV inside the conduction band).", "Counting from the valence-band top, the study from r²SCAN+rVV10's energies, in the same gap, has (+1/0) at 0.39 eV.", "At a charge of 0, with one unpaired electron and 60% of the atoms' spin on one Mn, it has 6 Se at 2.42 Å, where Mo had 6 Se at 2.51 Å.", "Where Mn has a partly filled d or f shell, its levels are less sure, since its structures and spins come from semilocal functionals, and a hybrid too can misplace such a shell. At a charge of 0 the host's own atoms have taken moments in the hybrid, which the runs without spin lack. That can make it far too stable, so these levels and energies can't be trusted.", "The remaining notes are on the crystal's structure and ground state.", "At its size, the gap in r²SCAN+rVV10 is typically 20 to 40% too narrow, by our tests, and can be under half the real one."]}, "run_times": {"this_property": ["Our DFT code, r²SCAN single point, 2 runs (6 atoms): 5 s (98 k-points) and 7 s (432 k-points) on 4 vCPUs (AMD EPYC).", "Our DFT code, r²SCAN single point with band energies, 3 runs (6 atoms): from 6 s (300 k-points, bands at 13 k-points) to 13 s (300 k-points, bands at 124 k-points) on 4 vCPUs (AMD EPYC), summing to 30 s.", "Our DFT code, HSE06 single point with band energies (6 atoms, 243 k-points, bands at 2 k-points): 40 s on 16 vCPUs (AMD EPYC).", "Our DFT code, HSE06 single point (6 atoms, 243 k-points): 28 s on 16 vCPUs (AMD EPYC).", "Our DFT code, r²SCAN DFPT Γ-point phonons, permittivity and Born charges with their ground state (6 atoms, 300 k-points, further k-points of its own for the field's response): 24 s on 16 vCPUs (AMD EPYC).", "pydefect, finite-size charge corrections, 33 runs: 2 to 4 s each on 4 vCPUs, summing to 80 s.", "Its runs, timed or not, include those on the perfect crystal, and the semilocal search for the defect's structures."]}}